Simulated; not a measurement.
{"formula": "AgNO3", "space_group": "R3c", "property": "lattice thermal conductivity", "of": {"temperature_K": 600}, "method": {"name": "the phonons' Boltzmann equation with three-phonon, four-phonon and isotope scattering, and wave-like tunnelling between branches, on forces from r²SCAN", "program": "The DFT code, phono3py 4.13 and FourPhonon 1.3, with our own scripts for the force constants", "known_error": "In our tests near 300 K, some in PBEsol, crystals that were too anharmonic for this method or had imaginary modes came out at 0.3 to 4 times the measured value."}, "notes": ["The crystal is taken as perfectly ordered, and any mixing of its elements on one kind of site, as in a solid solution, would usually lower the conductivity, and greatly if their masses differ widely.", "Wavevectors q are in the reciprocal axes of the conventional cell.", "The remaining notes are on the crystal's structure and ground state.", "r²SCAN puts Cu's and Ag's filled d levels too high, so such a compound's gap is typically 0.8 to 1.5 eV too narrow, and can close."], "caution": "Some of these results are doubtful; see the notes after them.", "values": {"conductivity_W_per_m_K": null}, "structure": {"cell": {"a": 5.155, "c": 16.388}, "sites": [["Ag", "6a", 0, 0, 0], ["N", "6a", 0, 0, 0.2246], ["O", "18b", 0.1263, 0.3981, 0.3907]], "relaxed_in": "r²SCAN", "starting_structure": "a calculated one from the Materials Project"}, "ground_state": {"method": "r²SCAN", "program": "dft", "energy_above_hull_meV_per_atom": 0, "magnetic_order": "none"}, "notes_on_the_results": {"notes": ["The conductivity isn't settled, since at 600 K the calculated widths of its phonons are on average 55.3% of their frequencies, counting none as over 100%, and we trust this perturbation theory only up to 8%. Without four-phonon scattering, whose calculated rates are unsure once they are so high, the mean width would be 16.6%. The fitted force constants give no imaginary phonon.", "The solution itself came to 0.95 W/(m K), as a mean over directions. That and the figures below may be far off, and count as no values. In our tests, crystals that were too anharmonic mostly came out at 0.4 to 0.9 times their measured conductivities, but CuI at 4 times. The force constants were fitted to the forces in 142 randomly displaced supercells, with Born charges found by perturbation theory with r²SCAN.", "By direction, the solution came to 1.30 W/(m K) in the plane of a and b, and 0.26 along c.", "The heat capacity is 2.80 MJ/(m³ K). In displacements as large as classical thermal motion's, the cubic forces are 21% of the harmonic ones. The strongest bonds set that figure, which says little of a loosely held atom. Over all the modes, most of which carry little heat, the phonons' widths are on average 55.3% of their frequencies, and would be 16.6% without four-phonon scattering. Four-phonon collisions make 65% of the scattering of those that carry the heat.", "Half of the heat is carried by phonons below 30 cm⁻¹, and nine tenths below 139, in a spectrum that reaches 1416 and whose widest gap runs from 220 to 716. Half is carried by free paths of over 0.86 nm, in modes that hold 1.1% of the heat capacity. Half is carried by phonons that are faster than 1.4 km/s, and half by those that live longer than 0.55 ps. These medians follow whichever modes still carry the heat, so more scattering can raise them. Those figures are of the mean over directions. In the worst one, half of the heat is carried by modes that hold 0.79% of the heat capacity, and the carriers' velocities have a median component that way of 1.1 km/s, and their lifetimes a median of 0.41 ps. In the best, those are 0.52%, 1.1 km/s and 0.55 ps.", "By frequency, in steps of 25 cm⁻¹ from zero, the shares of the heat are 32, 43, 7, 3, 3, 4, 1, 2 and 1%, with 5% above 225. By branch, counted from the lowest at each wavevector, the first 6 carry 24, 24, 26, 4, 2 and 1%, and the other 24 together 19%.", "These are the 8 modes with the largest shares of the heat on this mesh of 1,089 wavevectors, each with its number of equivalent wavevectors, its frequency, speed and lifetime, and their joint share: branch 3 at q = (1/11, 0, 0), ×6, 26 cm⁻¹, 3.6 km/s, 1.6 ps, 7.3%; branch 2 at q = (1/11, 0, 0), ×6, 10 cm⁻¹, 1.6 km/s, 4.3 ps, 4.2%; branch 3 at q = (0, 0, 1/3), ×2, 19 cm⁻¹, 2.7 km/s, 3.2 ps, 3.3%; branch 3 at q = (0, 1/11, 1/3), ×6, 28 cm⁻¹, 2.9 km/s, 1.1 ps, 2.8%; branch 3 at q = (1/11, 0, 1/3), ×6, 30 cm⁻¹, 3.3 km/s, 0.74 ps, 2.6%; branch 1 at q = (1/11, 0, 0), ×6, 9 cm⁻¹, 1.3 km/s, 4.0 ps, 2.5%; branch 2 at q = (1/11, 0, 1/3), ×6, 14 cm⁻¹, 1.6 km/s, 2.8 ps, 2.3%; branch 2 at q = (1/11, 1/11, 1/3), ×12, 22 cm⁻¹, 2.0 km/s, 0.99 ps, 2.2%. The modes nearest Γ also stand for the longer waves that the mesh misses, so their shares, and those of the lowest frequencies, depend on the mesh. The four-phonon rates are sampled at random, so the lifetime and share of a mode that is scattered mostly that way can be far off.", "It would be 21% higher without four-phonon scattering, the same with one isotope of each element, and the same by relaxation times, which treat every collision as resisting the flow. Tunnelling between modes gives 91% of it, or 0.87 W/(m K), which is left out of the shares of the heat above. In grains of 100 nm, whose walls scatter every phonon, it is 0.95 W/(m K), or 100% as much. Of the heat in those grains, tunnelling aside, half is carried below 30 cm⁻¹ and nine tenths below 141, and the lowest three branches carry 73%. With the bulk crystal's tunnelling, the conductivity within such a grain is 1.30 W/(m K) along a, 1.30 along b and 0.26 along c. Tunnelling isn't calculated again for the mean values without four-phonon scattering, with one isotope of each element and in grains, but is held at 0.87 W/(m K).", "By the fitted force constants, the lowest optical mode at Γ is 59 cm⁻¹, moving the atoms mostly perpendicular to c, with 64% of its kinetic energy on Ag and 28% on O; and the lowest mode of the waves that double the cell, at q = (0, 1/2, 1), is 32 cm⁻¹, moving the atoms mostly perpendicular to c, with 70% of its kinetic energy on Ag and 23% on O. Under 40 cm⁻¹ the fit can be off by tens of cm⁻¹, and can hide a weak instability.", "At 600 K its phonons are strongly damped. Heat then also shifts their frequencies, which is left out, and can change the value by a third or more. The widths and the four-phonon share may be too high, and the conductivity too low, since the crystal has stiff bonds, with phonons up to 1416 cm⁻¹, and where such bonds swing, as in a molecular ion, this method can overstate four-phonon scattering.", "A separate calculation of its harmonic spectrum, by frozen waves, found no imaginary mode at its own wavevectors."]}, "run_times": {"this_property": ["Drawing of randomly displaced supercells: 2 s on 4 vCPUs (AMD EPYC).", "r²SCAN single point, 144 runs: from 7 s (30 atoms, 2×2×2 k-mesh) to 24 s (50 atoms, 2×2×2 k-mesh) on 4 vCPUs (AMD EPYC), summing to 33 min.", "r²SCAN single point, 2 runs (50 atoms, 12 k-points): 10 to 12 s each on 16 vCPUs (AMD EPYC).", "r²SCAN DFPT permittivity and Born charges with their ground state (10 atoms, 128 k-points, further k-points of its own for the field's response): 12 s on 4 vCPUs (AMD EPYC 9R14).", "phono3py and FourPhonon, phonon Boltzmann transport with three-phonon scattering and randomly sampled four-phonon processes, after a fit of force constants to given forces (10 atoms, 1,089 three-phonon q-points): 4.0 min on 16 vCPUs (AMD EPYC).", "Together these used 3.4 vCPU-hours."]}}